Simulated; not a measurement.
{"formula": "BaAc3Fe4O12", "space_group": "Amm2", "property": "magnetic ground state among collinear orders", "method": {"name": "r²SCAN+U (U = 2.5 eV on Fe)", "program": "dft", "known_error": "On oxides and halides with a U in our tests, it told rightly whether a magnet has a net moment or is an antiferromagnet in 158 of 184, missed measured ordered moments by 0.3 μB on average, and gave an order to 10 of 11 that really have none."}, "notes": ["The moments are spins alone, and a site's is that within a sphere whose radius is about 0.4 of its atom's shortest bond.", "A label such as O4 counts that element's sites, in the structure's order.", "The values with spin–orbit coupling rest on a further run, with no atom moved and the spins started along c. All the others leave it out."], "caution": "Some of these results are doubtful; see the notes after them.", "structure": {"cell": {"a": 7.913, "b": 7.887, "c": 8.065}, "sites": [["Ba", "2a", 0, 0, 0], ["Fe", "8f", 0.248, 0.2498, 0.2511], ["Ac", "2a", 0, 0, 0.5011], ["Ac", "2b", 0.5, 0, 0.0009], ["Ac", "2b", 0.5, 0, 0.503], ["O", "4c", 0.2392, 0, 0.7448], ["O", "4c", 0.2747, 0, 0.2514], ["O", "4d", 0, 0.2328, 0.256], ["O", "4e", 0.5, 0.2311, 0.7528], ["O", "8f", 0.2566, 0.2444, 0.5012]], "relaxed_in": "r²SCAN+U (U = 2.5 eV on Fe)", "starting_structure": "a guess, made by putting other elements into another crystal's structure, and relaxing or resizing it with learned potentials"}, "values": {"magnetic_order": "antiferromagnetic", "kind_of_order_is_decided_in_this_method": false, "net_moment_μB_per_formula_unit": 0.0, "site_moments_μB": {"Fe": [3.82, -3.82], "O4": [0.1, -0.1], "O2": [0.11, -0.11], "O1": [0.11, -0.11]}, "with_spin_orbit": {"sizes_of_spin_moments_μB": {"Fe": 3.81}}, "without_it_on_the_same_k_points": {"sizes_of_spin_moments_μB": {"Fe": 3.82}}, "list_of_orders": [{"order": "spins opposed in none of the Fe–Fe pairs at 3.96 Å, 4/5 at 3.99 Å and 2/3 at 5.63 Å", "energy_meV_per_magnetic_atom": -70}, {"order": "spins opposed in half of the Fe–Fe pairs at 3.96 Å, half at 3.99 Å and 2/3 at 5.63 Å", "energy_meV_per_magnetic_atom": -65}, {"order": "spins opposed in half of the Fe–Fe pairs at 3.96 Å, half at 3.99 Å and 1/3 at 5.63 Å", "energy_meV_per_magnetic_atom": -65}, {"order": "the ground state's order (spins opposed in all of the Fe–Fe pairs at 3.96 Å, 2/5 at 3.99 Å and 2/3 at 5.63 Å)", "energy_meV_per_magnetic_atom": -64}, {"order": "spins opposed in all of the Fe–Fe pairs at 3.96 Å, all at 3.99 Å and none at 5.63 Å", "energy_meV_per_magnetic_atom": -57}, {"order": "parallel spins", "energy_meV_per_magnetic_atom": 0}]}, "ground_state": {"method": "r²SCAN+U", "program": "dft", "energy_above_hull_meV_per_atom": 5}, "notes_on_the_results": {"notes": ["By their coarse meshes of k-points, the list's energies can be several meV off.", "The crystal's relaxation began in space group Pmm2 with 20 atoms in the primitive cell, and didn't keep that symmetry.", "The magnetic order is undecided, since the lowest states are too close to rank with confidence. One of them has a net moment of 9.0 μB per formula unit, and the values are for another. Spins are opposed in all of the Fe–Fe pairs at 3.92 Å and in none at 3.94 Å. The spins form (102) layers 1.8 Å apart, two up and two down. The pairs that O bridges at over 140° are Fe–O–Fe at 3.92 Å (172°) and 4.03 Å (175°), all opposed; and Fe–O–Fe at 3.94 Å (168 to 175°) and 3.99 Å (171°), all parallel.", "This is the lowest state found from 35 collinear starts. The list's distances and energies, per Fe, are from rougher runs with fewer k-points, on the structure relaxed from parallel spins. With the two compared states relaxed and with the full k-points, this state lies 77 meV per Fe below parallel spins. The order that is lowest in the list ends 1.1 meV per Fe above this one. The list leaves out further states, from −64 up.", "The electrons with a U may settle in several states, and this is the lowest that a search found in this cell.", "The ground state's Fermi level lies about 0.6 eV below a gap of about 1.1 eV, with 2 holes between them for every 40 atoms.", "The crystal comes out as a metal with its U, which suits insulators: a U favours moments, and an order of charges or orbitals that would open a gap can be missed."]}}